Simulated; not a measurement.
{"formula": "Fe4Co", "space_group": "Fmmm", "property": "orbital make-up of the electronic states", "method": {"name": "r²SCAN, with Löwdin's projections of the states", "program": "our DFT code", "known_error": "In our tests on 61 crystals, our DFT code and VASP agreed within 0.05 eV on a centre and 1 point on a share nine times in ten, but another choice of orbitals often changes a share by 10 to 60% of itself, and typically moves a centre by 0.1 eV, or by 0.3 for an early metal's d and 0.7 for a metal's p."}, "notes": ["Our DFT code projects the states on free atoms' orbitals, made orthogonal by Löwdin's method, and our own script averages over energy, so counts and shares are approximate.", "A shell's centre is the mean energy of the middle 80% of its filled states, over all its element's atoms, and its marks are the means around their 10% and 90% points. Its count includes its share of the bonds, so a formally empty shell has one too.", "Energies are from the Fermi level, and states are counted down to −12 eV. A shell may have gaps between its marks, so its centre is a mean and needn't be a level. Weight in a distant band can pull a mark far out, and the centre too.", "Densities of states are of both spins, and are converged to about 5%, except beside narrow peaks and in dips. Those at the Fermi level are averaged over about 0.1 eV, so beside a steep edge they take in its tail.", "The rest of the states lies in shells that aren't named, such as most elements' outer s, or in no orbital, as between the atoms. Most metals' empty p shells aren't projected on, so their neighbours' counts and shares take in part of that weight.", "The remaining notes are on the crystal's structure and ground state.", "r²SCAN puts the magnetic metals Cr, Fe and Co too low in energy beside many of their compounds, so one that has been made can seem unstable, most of all where that element is among its competing phases.", "r²SCAN can give a metal moments that are too large, or that the real one lacks, and can choose the wrong order."], "caution": "The crystal's structure or ground state is in some doubt; see the notes after the results.", "structure": {"cell": {"a": 2.848, "b": 4.03, "c": 20.072}, "sites": [["Fe", "8i", 0, 0, 0.1997], ["Fe", "8i", 0, 0, 0.4015], ["Co", "4a", 0, 0, 0]], "relaxed_in": "r²SCAN", "starting_structure": "a calculated one from the Alexandria database"}, "values": {"filled_shells": {"Fe 3d": {"electrons_per_atom": 6.8, "centre_eV": -2.42, "lower_mark_eV": -4.6, "upper_mark_eV": -0.8}, "Co 3d": {"electrons_per_atom": 7.7, "centre_eV": -2.97, "lower_mark_eV": -5.0, "upper_mark_eV": -1.3}}, "states_at_the_fermi_level_per_eV_per_atom": 0.47, "mean_states_per_eV_per_atom_in_ranges_from_the_fermi_level": {"−1.5 to 0 eV": 1.25, "−0.3 to 0 eV": 0.6, "0 to 0.3 eV": 0.42, "0 to 1.5 eV": 0.6}, "shares_at_the_fermi_level_percent": {"Fe 3d": 76, "Co 3d": 9, "the rest": 15}, "states_at_the_fermi_level_per_eV_per_atom_of_its_element": {"Fe 3d": 0.45, "Co 3d": 0.21}}, "ground_state": {"method": "r²SCAN", "program": "our DFT code", "energy_above_hull_meV_per_atom": 44, "magnetic_order": "ferromagnetic"}, "notes_on_the_results": {"notes": ["Within 1.5 eV of the Fermi level the density of states, per eV and atom and averaged over about 0.1 eV, is highest (1.81) at the lower end of that range. Within 1.5 eV of the Fermi level it is lowest (0.41) at +0.20 eV.", "The remaining notes are on the crystal's structure and ground state.", "The crystal lies 44 meV per atom above another structure of this formula, one from Alexandria in space group I4/mmm."]}, "run_times": {"this_property": ["Our DFT code, r²SCAN single point with density of states (5 atoms, 15×15×15 k-mesh, 28×28×28 k-mesh for the density of states, spin-polarised): 1.9 min on 16 vCPUs (AMD EPYC)."]}}